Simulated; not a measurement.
{"formula": "Li3CeSe3", "space_group": "R-3", "property": "band gap", "method": {"name": "HSE06, without phonons or spin–orbit coupling", "program": "dft", "known_error": "We have no test on such magnets, and in our tests on 44 magnetic insulators of 3d metals HSE06 missed the measured gap by 0.7 eV on average."}, "notes": ["Coordinates of k are in the reciprocal axes of the conventional cell.", "The remaining notes are on the crystal's structure and ground state.", "r²SCAN leaves the 4f electron of trivalent Ce at the Fermi level, which can make an insulator a metal. A partly filled 4f shell has several states in r²SCAN, and a calculation can end in one that is up to 0.1 eV per atom above the lowest.", "r²SCAN can choose the wrong magnetic order, or give one to a crystal that really has none."], "structure": {"cell": {"a": 7.437, "c": 20.778}, "sites": [["Li", "18f", 0.0085, 0.3102, 0.1228], ["Ce", "6c", 0, 0, 0.3337], ["Se", "18f", 0.0034, 0.3598, 0.9145]], "relaxed_in": "r²SCAN", "starting_structure": "a calculated one from the Alexandria database"}, "values": {"band_gap_eV": 3.47, "gap_type": "indirect", "valence_top_at": "Γ", "conduction_bottom_at": "zone-boundary point k = (0.5, 0, 0.5)", "least_direct_gap_eV": 3.73, "least_direct_gap_at": "zone-boundary point k = (0.5, 0, 0.5)"}, "ground_state": {"method": "r²SCAN", "program": "dft", "energy_above_hull_meV_per_atom": 7, "band_gap_eV": 1.1, "magnetic_order": "antiferromagnetic"}, "run_times": {"this_property": ["HSE06 single point with band energies (14 atoms, 25 k-points, bands at 3 k-points, spin-polarised): 3.0 min on 16 vCPUs (Intel Xeon)."]}}